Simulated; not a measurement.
{"material": "amorphous SiO₂/largely crystalline HfO₂ with an oxide layer of 50% Be and 50% C, at 3.6×10¹⁴ cations/cm²", "family": "thinner and thicker dipole layers between amorphous silica and largely crystalline hafnia", "design": {"dopant": "Be", "codopant": "C", "share": 50, "cations": 4}, "added_cations_1e14_per_cm2": {"Be": 1.81, "C": 1.81}, "method": "Learned potentials made this structure. NEP89 quenched the two films, and PET-MAD relaxed them, and then, with every mass set to 25 u, melted the middle of the stack at 5000 K, held it at 3200 K for 4.5 ps, cooled it to 1400 K in 9 ps and then to 100 K, and relaxed it. r²SCAN at 500 eV (PAW, Γ point, dipole correction) then relaxed it for up to 12 steps, towards 0.12 eV/Å. Atoms tagged 0 stayed where the potentials put them, and those tagged 2 moved as one body. The undoped stacks' and crystalline oxides' values were calculated beforehand in the DFT code, with the same PAW files. A threshold shift is the vacuum step of a blank, which is the same stack with a layer of HfO₂, less this stack's. In trials with C alone, at eight cations a cell, no chain of bonds joined the silica to the hafnia in 12 of 16 cells. The shift of such a cell is that of two separate faces with the oxide between them, and not of a bonded gate stack. About half of the carbon was free CO₂. The blank's layer has as many cations as this one. What HSE06 adds to the blank is taken from a blank with eight. No cell was tested for whether bonds still join the silica to the hafnia.", "check_against_measurements": "At this dose the method failed its check. With La, Al and Y, mean shifts from the blank were 0.165 V off, where predicting no shift gives 0.166, though the three came out in the measured order. From the stack with no layer, which wasn't the check's zero, they were 0.05 V off. The measured values were interpolated or scaled from other doses, and the other elements and quantities are unchecked at this one. No measured shift was compared for Be. No measured shift was compared for C.", "limits": "There is no silicon channel, gate metal or fixed charge, and the layer was put at the interface by hand. The potentials have no explicit long-range electrostatics. PET-MAD's energies favour large dipoles more than r²SCAN's do, so it probably exaggerates differences between layers. The slab's free faces can set its gap. The melt's height is fixed by an assumed volume for each oxide, which the added thickness mostly repeats.", "note": "This is one small glass. Its step scatters from glass to glass by 0.6 to 1.2 V, depending on the layer, so only the mean of many is a prediction. A state's shares are as the DFT code divides it among the atoms, and another division would give other shares.", "zero_of_the_shifts": "The blank only adds HfO₂ to HfO₂, which should shift nothing, yet its vacuum step lies 0.21 ± 0.05 V from that of the stack with no layer, for an unknown cause. So the zero of these shifts is unsure by about that much, and those from the blank were mostly more negative than the measured ones. This layer's mean shift is negative from the blank and positive from the stack with no layer, so the calculation doesn't show which way it moves a threshold.", "threshold_shift_of_all_cells_V": {"mean": -0.078, "standard_error": 0.097, "cells": 120, "mean_from_the_stack_with_no_layer": 0.145}, "r2SCAN": {"vacuum_step_hafnia_less_silica_eV": -1.937, "slab_gap_eV": 3.338, "highest_filled_state_shares": {"O": 0.95, "Si": 0.01, "Hf": 0.04, "C": 0.0, "Be": 0.0}, "lowest_empty_state_shares": {"O": 0.44, "Si": 0.0, "Hf": 0.56, "C": 0.0, "Be": 0.0}, "threshold_shift_V": 0.95, "largest_force_left_eV_per_angstrom": 0.417, "dopants": {"Be": {"effective_coordination_number": 3.16, "oxygen_bond_angstrom": 1.574, "share_of_its_oxygens_on_Si": 0.29, "share_of_its_oxygens_on_Hf": 0.71}, "C": {"effective_coordination_number": 2.31, "oxygen_bond_angstrom": 1.217, "share_of_its_oxygens_on_Si": 0.0, "share_of_its_oxygens_on_Hf": 0.4}}, "Si_O_Si_bridges": 45, "oxygens_on_one_Si": 6, "O_O_bonds": 0}, "structure_from_the_learned_potentials": {"cell_angstrom": [10.5, 10.5, 28.0], "elements": "O O O O O O Si O O O O Si O Si O O O O O O Si Si O O O Si O O Si Si O O Si O O O Si Si O O O Si O Si O Si O O O O O Si Si Si O O Si Si O Si O Si O Si O O O Si O O O Si O O O Hf O O O Hf Hf Hf O O O Hf Hf O O O O O O O O O O O Hf O O Hf O Hf O Hf O O Hf Hf O O Hf O O Hf Hf Hf O O O O O Hf Hf Hf O O O O O O Hf O O O Hf Hf O O Hf Hf O O O C O Be O O C O Be O", "tags": "1000110101101101010001000110101111010011010010111001100011011011001000101211222212112122121222211111122121122121211221122221211112122112111222121111111111", "positions_angstrom": [[10.442, 5.068, 12.847], [0.661, 9.747, 8.295], [6.392, 0.08, 6.03], [7.056, 6.276, 7.92], [9.446, 1.587, 11.859], [6.687, 4.579, 10.018], [3.548, 4.322, 8.542], [1.309, 0.755, 12.58], [1.014, 5.761, 5.672], [1.483, 9.302, 10.786], [5.465, 9.304, 13.578], [2.032, 4.522, 5.971], [4.263, 7.403, 11.68], [6.717, 9.335, 10.05], [0.21, 8.219, 6.177], [8.565, 2.168, 9.566], [8.786, 9.761, 7.02], [3.72, 5.413, 9.768], [6.623, 9.384, 8.444], [3.448, 2.837, 9.189], [7.683, 5.137, 8.851], [4.607, 8.919, 12.239], [4.848, 4.446, 7.573], [6.923, 8.059, 6.095], [3.56, 4.6, 5.319], [10.295, 6.281, 9.652], [5.177, 5.078, 11.995], [0.083, 6.417, 8.084], [1.517, 10.326, 9.537], [8.781, 2.547, 8.044], [7.211, 7.819, 10.366], [2.604, 5.345, 12.188], [1.598, 9.673, 12.385], [3.158, 9.498, 12.698], [0.452, 0.403, 5.917], [1.203, 3.16, 11.69], [10.4, 6.648, 6.473], [6.131, 1.59, 6.598], [0.909, 5.369, 10.324], [0.533, 8.922, 13.343], [1.228, 3.154, 5.522], [1.133, 4.766, 11.828], [7.602, 1.926, 7.157], [0.953, 1.858, 6.483], [9.918, 7.556, 10.599], [5.069, 4.354, 5.966], [8.856, 5.597, 9.832], [5.372, 9.587, 10.926], [6.793, 1.722, 11.548], [2.431, 1.623, 7.093], [10.278, 2.245, 7.537], [0.536, 1.719, 11.548], [8.163, 1.314, 10.879], [3.51, 1.493, 8.285], [5.62, 2.829, 5.646], [5.017, 1.381, 7.751], [8.448, 7.481, 11.33], [6.72, 4.909, 11.619], [8.871, 6.285, 5.987], [3.895, 5.853, 11.356], [0.814, 1.2, 10.029], [7.275, 6.494, 6.328], [7.802, 6.113, 12.087], [9.543, 8.509, 13.84], [2.263, 4.556, 7.583], [8.531, 4.134, 7.912], [7.984, 10.278, 10.41], [10.399, 9.663, 6.85], [6.222, 5.468, 5.573], [3.064, 0.186, 9.094], [8.688, 9.278, 14.972], [7.186, 9.444, 6.909], [0.21, 3.742, 18.63], [4.18, 10.148, 22.668], [9.39, 6.988, 14.465], [9.805, 8.464, 18.68], [9.417, 2.502, 20.667], [7.677, 7.708, 22.623], [7.683, 10.151, 22.671], [5.928, 3.75, 22.251], [5.998, 8.762, 18.424], [7.679, 1.091, 21.146], [7.727, 5.387, 19.203], [7.735, 1.794, 19.091], [4.178, 2.456, 22.618], [7.754, 7.658, 15.875], [4.183, 6.336, 21.145], [9.43, 10.472, 20.857], [6.031, 2.005, 14.171], [4.177, 4.899, 22.676], [0.68, 6.852, 19.069], [2.423, 2.496, 20.666], [0.683, 4.895, 22.681], [9.425, 7.75, 20.665], [5.932, 10.473, 20.854], [0.924, 2.59, 14.943], [8.592, 8.538, 12.515], [9.15, 7.451, 17.188], [2.242, 3.563, 18.637], [8.458, 3.588, 15.145], [2.214, 7.093, 14.539], [5.932, 9.001, 22.243], [5.926, 2.499, 20.663], [5.788, 2.125, 18.477], [7.678, 4.9, 22.68], [8.792, 3.646, 18.938], [5.076, 4.749, 16.422], [0.673, 2.453, 22.621], [9.427, 3.75, 22.255], [5.83, 5.272, 18.307], [5.931, 5.22, 20.861], [5.861, 1.719, 16.551], [7.68, 6.339, 21.151], [2.498, 5.149, 17.45], [3.119, 3.318, 14.842], [2.434, 8.998, 22.244], [0.684, 6.333, 21.148], [5.413, 0.131, 15.156], [3.634, 6.96, 16.281], [2.439, 7.745, 20.659], [7.672, 2.457, 22.624], [4.187, 7.706, 22.616], [9.431, 5.223, 20.869], [2.542, 7.244, 18.309], [4.18, 1.087, 21.143], [8.723, 5.11, 13.915], [4.327, 0.832, 18.969], [3.852, 8.869, 18.402], [1.804, 8.129, 16.526], [0.688, 7.704, 22.615], [3.63, 0.036, 15.938], [2.431, 5.218, 20.858], [9.431, 9.002, 22.249], [4.498, 3.654, 18.766], [0.931, 9.672, 18.426], [0.681, 10.145, 22.674], [6.539, 3.502, 15.575], [2.742, 10.479, 17.715], [4.24, 6.341, 19.081], [2.428, 10.47, 20.855], [0.679, 1.085, 21.148], [2.429, 3.749, 22.251], [6.31, 9.369, 16.472], [5.932, 7.748, 20.659], [7.857, 9.183, 18.908], [2.507, 7.408, 15.657], [7.11, 3.698, 17.584], [3.686, 5.394, 16.439], [6.395, 7.073, 17.555], [7.294, 3.889, 12.76], [2.009, 2.937, 14.888], [7.186, 5.856, 15.075], [6.659, 2.41, 12.847], [2.168, 1.905, 17.717]]}, "structure_after_r2SCAN": {"cell_angstrom": [10.5, 10.5, 28.0], "elements": "O O O O O O Si O O O O Si O Si O O O O O O Si Si O O O Si O O Si Si O O Si O O O Si Si O O O Si O Si O Si O O O O O Si Si Si O O Si Si O Si O Si O Si O O O Si O O O Si O O O Hf O O O Hf Hf Hf O O O Hf Hf O O O O O O O O O O O Hf O O Hf O Hf O Hf O O Hf Hf O O Hf O O Hf Hf Hf O O O O O Hf Hf Hf O O O O O O Hf O O O Hf Hf O O Hf Hf O O O C O Be O O C O Be O", "tags": "1000110101101101010001000110101111010011010010111001100011011011001000101211222212112122121222211111122121122121211221122221211112122112111222121111111111", "positions_angstrom": [[10.498, 5.01, 12.612], [0.661, 9.747, 8.295], [6.392, 0.08, 6.03], [7.056, 6.276, 7.92], [9.532, 1.542, 11.878], [6.745, 4.517, 10.039], [3.548, 4.322, 8.542], [1.43, 0.646, 12.595], [1.014, 5.761, 5.672], [1.62, 9.241, 10.781], [5.828, 8.923, 13.506], [2.032, 4.522, 5.971], [4.387, 7.325, 11.609], [6.871, 9.27, 10.034], [0.21, 8.219, 6.177], [8.632, 2.163, 9.57], [8.786, 9.761, 7.02], [3.758, 5.413, 9.743], [6.623, 9.384, 8.444], [3.448, 2.837, 9.189], [7.683, 5.137, 8.851], [4.817, 8.783, 12.241], [4.848, 4.446, 7.573], [6.923, 8.059, 6.095], [3.56, 4.6, 5.319], [10.392, 6.139, 9.629], [5.185, 4.954, 11.993], [0.083, 6.417, 8.084], [1.546, 10.277, 9.539], [8.781, 2.547, 8.044], [7.412, 7.759, 10.284], [2.618, 5.349, 12.108], [1.812, 9.586, 12.378], [3.386, 9.439, 12.684], [0.452, 0.403, 5.917], [1.377, 3.034, 11.756], [10.4, 6.648, 6.473], [6.131, 1.59, 6.598], [0.94, 5.057, 10.144], [0.738, 8.813, 13.33], [1.228, 3.154, 5.522], [1.229, 4.628, 11.698], [7.602, 1.926, 7.157], [0.953, 1.858, 6.483], [10.158, 7.356, 10.674], [5.069, 4.354, 5.966], [8.855, 5.661, 9.828], [5.551, 9.5, 10.942], [6.888, 1.656, 11.497], [2.431, 1.623, 7.093], [10.278, 2.245, 7.537], [0.635, 1.624, 11.595], [8.275, 1.257, 10.853], [3.51, 1.493, 8.285], [5.62, 2.829, 5.646], [5.017, 1.381, 7.751], [8.599, 7.271, 11.249], [6.735, 4.771, 11.658], [8.871, 6.285, 5.987], [3.963, 5.802, 11.328], [0.832, 1.129, 10.064], [7.275, 6.494, 6.328], [7.834, 5.982, 12.092], [9.725, 8.358, 13.716], [2.263, 4.556, 7.583], [8.531, 4.134, 7.912], [8.144, 10.222, 10.367], [10.399, 9.663, 6.85], [6.222, 5.468, 5.573], [3.064, 0.186, 9.094], [8.774, 9.063, 14.869], [7.186, 9.444, 6.909], [1.462, 2.811, 18.764], [5.41, 9.133, 22.727], [9.795, 6.855, 14.355], [10.978, 7.821, 18.855], [10.646, 1.487, 20.725], [8.906, 6.693, 22.681], [8.912, 9.136, 22.73], [7.158, 2.734, 22.309], [7.084, 8.072, 18.783], [8.909, 0.076, 21.204], [8.966, 4.476, 19.246], [8.964, 0.936, 19.126], [5.408, 1.44, 22.676], [8.67, 7.255, 16.146], [5.412, 5.321, 21.204], [10.659, 9.457, 20.916], [6.704, 1.427, 14.211], [5.407, 3.884, 22.735], [1.863, 6.088, 19.093], [3.652, 1.48, 20.724], [1.913, 3.88, 22.739], [10.654, 6.734, 20.724], [7.161, 9.458, 20.912], [1.743, 2.969, 15.016], [8.754, 8.358, 12.43], [10.371, 7.229, 17.132], [3.531, 2.65, 18.745], [9.118, 3.227, 14.736], [3.424, 7.171, 14.662], [7.162, 7.986, 22.302], [7.155, 1.484, 20.721], [7.037, 1.242, 18.507], [8.908, 3.885, 22.739], [10.034, 2.731, 19.003], [6.133, 3.947, 16.461], [1.903, 1.438, 22.68], [10.656, 2.735, 22.314], [7.068, 4.482, 18.289], [7.161, 4.205, 20.92], [7.15, 0.848, 16.56], [8.909, 5.324, 21.209], [3.649, 4.262, 17.565], [3.889, 3.845, 14.85], [3.663, 7.982, 22.302], [1.913, 5.318, 21.207], [6.557, -0.642, 15.174], [4.577, 6.154, 16.339], [3.668, 6.73, 20.717], [8.902, 1.442, 22.682], [5.416, 6.691, 22.675], [10.661, 4.208, 20.927], [3.746, 6.293, 18.42], [5.409, 0.072, 21.202], [8.918, 4.946, 13.793], [5.686, -0.174, 19.019], [4.962, 7.957, 18.672], [3.098, 7.688, 16.854], [1.918, 6.689, 22.674], [4.861, -0.756, 16.113], [3.661, 4.202, 20.917], [10.66, 7.987, 22.307], [5.748, 2.745, 18.822], [1.969, 9.187, 18.795], [1.911, 9.129, 22.733], [7.494, 2.662, 15.636], [3.914, 9.555, 17.824], [5.434, 5.364, 19.162], [3.657, 9.454, 20.913], [1.908, 0.07, 21.206], [3.659, 2.734, 22.31], [7.213, 8.625, 16.819], [7.162, 6.733, 20.717], [9.007, 8.465, 19.17], [3.685, 7.033, 15.822], [8.309, 2.867, 17.576], [4.682, 4.538, 16.373], [7.604, 6.373, 17.894], [7.292, 3.759, 12.833], [2.801, 3.405, 14.939], [7.926, 5.579, 15.385], [6.881, 2.176, 12.877], [3.505, 1.04, 17.78]]}, "run_times": ["melt and quench of 2 cells with the learned potential PET-MAD, 64 runs (154 atoms): 2,190 to 4,213 s each on 4 vCPUs (AMD EPYC, Intel Xeon).", "r²SCAN relaxation, 121 runs (154 atoms): 111 to 4,008 s each on 16 vCPUs (AMD EPYC, Intel Xeon).", "HSE06 single point, 4 runs (154 atoms): 328 to 388 s each on 16 vCPUs (AMD EPYC)."]}